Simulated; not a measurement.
{"formula": "LaCuGe2", "space_group": "Cmcm", "property": "surface energy and work function", "of": {"face": "(0 1 0)", "terminations": ["Cu, with 2 Ge at 1.22 Å beneath it as cut", "La, with Ge at 1.15 Å beneath it as cut"]}, "method": {"name": "r²SCAN on a slab", "program": "dft", "known_error": "In our r²SCAN tests, work functions were 0.2 eV too low on average and up to 0.7 (37 faces of 16 crystals), and five elements' mean surface energies within 21% of measurement; compounds' are untested."}, "notes": ["The surface stress is rough: in our test on one face of a metal, it went from 0.8 to 1.9 N/m with the mesh and the thickness.", "The slab's two sides differ, so its energy and stress are their means, and any pair of numbers is in the order of the terminations.", "The slab is bare and stoichiometric. A learned potential (PET-OMat) chose its cut and starting positions, from which r²SCAN relaxed it, with its middle held. A reconstruction may have been missed, and no other thickness was tried."], "values": {"mean_surface_energy_J_per_m2": 1.4, "work_function_eV": [4.54, 2.24], "mean_tensile_surface_stress_averaged_over_directions_N_per_m": 1.1, "outer_atoms_move_out_from_slab_middle_A": [{"Cu": -0.14}, {"La": -0.28}]}, "structure": {"cell": {"a": 4.398, "b": 17.166, "c": 4.267}, "sites": [["La", "4c", 0, 0.1068, 0.25], ["Cu", "4c", 0, 0.3211, 0.25], ["Ge", "4c", 0, 0.4603, 0.25], ["Ge", "4c", 0, 0.751, 0.25]], "relaxed_in": "r²SCAN", "starting_structure": "a calculated one from the Materials Project", "slab": {"atoms": 16, "thickness_A": 17.2, "surface_cell": {"a": 4.27, "b": 4.4, "gamma": 90.0}}}, "ground_state": {"method": "r²SCAN", "program": "dft", "energy_above_hull_meV_per_atom": 0, "magnetic_order": "none"}, "notes_on_the_results": {"notes": ["The cut breaks 21.3 La–Cu (3.31 Å), 21.3 La–Ge (3.24 to 3.31 Å) and 5.3 Cu–Ge (2.39 Å) bonds per nm², for the two new faces together."]}, "run_times": {"this_property": ["The learned potential PET-OMat, first guess at the structure, which DFT may not use (8 atoms): 13 s on 4 vCPUs (Intel Xeon).", "The learned potential PET-OMat, screening and relaxations of candidate slabs, 3 runs (at most 112 atoms): from 22 s (1 face) to 2.1 min (13 faces) on 16 vCPUs (AMD EPYC), summing to 3.1 min.", "r²SCAN relaxation in a fixed cell, 3 runs (cell with vacuum): from 4.1 min (24 atoms, 45 k-points, 4 steps) to 9.9 min (32 atoms, 24 k-points, 6 steps) on 16 vCPUs, summing to 19 min.", "r²SCAN single point, 6 runs: from 34 s (8 atoms, 1,352 k-points) to 2.7 min (32 atoms, 54 k-points, cell with vacuum) on 16 vCPUs, summing to 9.1 min.", "Together these used 8.2 vCPU-hours.", "These runs were for 3 cuts of its faces together."]}}